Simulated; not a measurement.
{"title": "On fluorinated monoclinic ZrO₂(-111), with 18.0 F per nm², one Zr atom takes 2 HCOO in exchange for the surface's halide", "sort": "ligand exchange", "process": "A model of a step in thermal atomic layer etching. Materials and reagents are varied systematically, so this pair needn't be a known or workable etch.", "surface": "fluorinated monoclinic ZrO₂(-111), with 18.0 F per nm². The reacting atom is one of the top Zr atoms, chosen for its bonds to F. As prepared it has 5 F and 3 O as neighbours, of which 1 F is terminal. But the starting surface here is a rebuilt form that a search found, 0.85 eV below the prepared one in r²SCAN+rVV10, in which the Zr atom has already come out onto the surface, 6.4 Å from its site, and has 6 F as neighbours. An O and an F have also traded sites 8 Å from that atom, which gives 0.2 eV of that gain.", "notation": "Each energy is that of its equation's right side less the left, so it's negative where energy is released. What isn't in square brackets is a gas.", "series": [{"series": "On fluorides and fluorinated surfaces, a metal atom takes 2 HCOO in exchange for the surface's halide", "what_changes": "the surface", "here": "fluorinated monoclinic ZrO₂(-111), with 18.0 F per nm²"}, {"series": "On fluorinated monoclinic ZrO₂(-111), with 18.0 F per nm², one Zr atom takes 2 of an anionic ligand in exchange for the surface's halide", "what_changes": "the ligand", "here": "HCOO"}, {"series": "On fluorinated monoclinic ZrO₂(-111), with 18.0 F per nm², one Zr atom takes one HCOO after another", "what_changes": "their number", "here": 2}], "method": {"slab": "The slab was cut from the bulk crystal, with 3 trilayers, of which the lowest is held. Some of the top layer's O were each exchanged for two F, at places that were sought with the learned potential PET-MAD and ranked in r²SCAN+rVV10. That layer is an oxyfluoride, with about a quarter of the F below the surface. Its back has the same ending, which is held too. For this record DFT relaxed all but the 48 held atoms of the slab's 132 (Zr₃₆O₄₈F₄₈), in a periodic cell of 11.97 by 12.18 Å at 114° (1.33 nm²) that is 30 Å high.", "dft": "Plane-wave PAW DFT in our DFT code, with a cutoff of 570 eV (around which the plane waves fade out), the Γ point alone, Gaussian smearing of 0.02 eV and a dipole correction. Each gas is one molecule in a box, at the same cutoff. Structures were converged on r²SCAN+rVV10's own forces, to 0.03 eV/Å unless a doubt says otherwise, by our optimiser, in which a learned potential only chooses the next point. Each energy is then a single point with a search for lower electronic states, magnetic ones included. The values in HSE06-D3(BJ), rev-vdW-DF2, RPBE and ωB97M-V are such single points on r²SCAN+rVV10's structures, and not those methods' own minima or saddles. RPBE has no dispersion term, so can put a state that dispersion binds, as it does a large adsorbed molecule, far too high.", "search": "Each changed surface was searched with the potential PET-MAD-S 1.6, learned from r²SCAN without spin, with D3(BJ) added, in 528 to 768 relaxations from random starts, short hot dynamics, ligands placed anew and hops of anions. Only forms in which every ligand is whole and bonded to the reacting atom, and no other metal atom has moved by over 1.6 Å, were counted. Those counts include a deeper search, from new starts and with more moves of anions, for the starting surface, the surface with 1 HCOO on its Zr atom and 1 F fewer, the surface with 2 HCOO on its Zr atom and 2 F fewer and the surface without its Zr atom and 4 F. The prepared surface stays the start unless DFT puts another form over 0.1 eV lower. A further search began from a form of the state before that DFT had relaxed. The vacancy was also searched without the limit on moves, which found nothing over 0.1 eV below the given form. More starts were then made from these states' forms and their relatives' (with other ligands, or more or fewer, on this slab or a like one), and most were first relaxed and ranked with a second learned potential. Such a start led DFT to the given form of [the starting surface], [the surface with 1 HCOO on its Zr atom and 1 F fewer] and [the surface without its Zr atom and 4 F]. This record's counts and times leave out that ranking, and the starts that weren't kept. Molecules' shapes and spins were searched with the learned potential OrbMol-v2. DFT relaxed the lowest one or few of each, and its own lowest is given. A lower form may exist."}, "known_errors": ["This sort missed our check against the temperatures at which chlorosilanes and TiCl₄ begin to etch fluoride powders, which tests only an order. Over 17 cases, the energy of an atom's whole removal from one flat face in r²SCAN+rVV10 put 28 of 38 like pairs (74%) in the measured order, where the mark was 75% and chance gives 50%. Those cases rest on seven slabs, and no other ligand or sort of surface was tested.", "A search with twice the effort and another seed led DFT to a form of one of the changed surfaces over 0.1 eV lower in 11 of 46 repeated cases (by up to 1.33 eV). Those repeats were made without any deeper search. On halides, slabs with 1.5 to 2.1 times the atoms changed 12 cases' energies by 0.076 eV on average (2.1% of their mean size), and by at most 0.22. VASP, on the same structures and where it found the same total moments, changed 26 cases' energies by 0.035 eV on average (1.3% of their mean size), and by at most 0.18. A finer k-mesh changed 24 cases' energies by 0.007 eV on average (0.2% of their mean size), and by at most 0.08.", "With two or more ligands on the atom, one search alone can miss a far lower form. ", "Molecules and crystals passed our check of the changes between like cases, against measured or tabulated enthalpies, which include the vibrations that these energies lack. r²SCAN+rVV10's mean errors, with their shares of the enthalpies' mean size, were 0.17 eV (5%) for 19 sublimations of halides, 0.10 eV (9%) for 13 gaseous dimers and adducts, 0.31 eV (33%) for 9 gas reactions that each exchange two to four F for Cl (half of it from InF₃ alone) and 0.33 eV (35%) for 4 reactions that form gaseous acetylacetonates. In the first two groups its values mostly lie above the enthalpies. On r²SCAN+rVV10's structures the four shares were 4, 8, 50 and 52% in HSE06-D3(BJ); 11, 10, 39 and 46% in rev-vdW-DF2; 43, 42, 41 and 53% in RPBE; 4, 5, 35 and 24% in ωB97M-V.", "Energies are electronic ones, extrapolated to no smearing, with no zero-point, thermal or entropy terms and no spin–orbit coupling. They hold for this slab and coverage, and the slab's size wasn't varied for this case.", "These are differences between minima. No barrier was calculated, nor any decomposition of the ligands, and each gas is the one written molecule, though some would condense or form larger ones."], "doubts": ["Some of these results are doubtful; see the notes after them."], "values": [{"quantity": "energy to take up the last ligand from its acid", "definition": "[the surface with 1 HCOO on its Zr atom and 1 F fewer] + HCOOH → [the surface with 2 HCOO on its Zr atom and 2 F fewer] + HF", "eV": {"HSE06-D3(BJ)": 0.0, "rev-vdW-DF2": 0.17, "RPBE": 1.06, "ωB97M-V": -0.09}}, {"quantity": "energy for the atom to leave with its ligands", "definition": "[the surface with 2 HCOO on its Zr atom and 2 F fewer] → [the surface without its Zr atom and 4 F] + ZrF₂(HCOO)₂", "eV": {"r²SCAN+rVV10": 3.66, "HSE06-D3(BJ)": 3.44, "rev-vdW-DF2": 2.75, "ωB97M-V": 3.79}}, {"quantity": "energy for the atom to leave as its plain halide", "definition": "[the starting surface] → [the surface without its Zr atom and 4 F] + ZrF₄", "eV": {"r²SCAN+rVV10": 2.66, "HSE06-D3(BJ)": 2.46, "rev-vdW-DF2": 2.09, "RPBE": 0.89, "ωB97M-V": 2.71}, "agreement": "The 4 methods with dispersion agree on the sign, and span 0.62 eV, or 23% of r²SCAN+rVV10's value. RPBE, without dispersion, has the same sign as r²SCAN+rVV10."}, {"quantity": "energy of the whole removal from this site", "definition": "[the starting surface] + 2 HCOOH → [the surface without its Zr atom and 4 F] + ZrF₂(HCOO)₂ + 2 HF", "eV": {"r²SCAN+rVV10": 3.04, "HSE06-D3(BJ)": 2.9, "rev-vdW-DF2": 2.62, "RPBE": 1.77, "ωB97M-V": 3.04}, "agreement": "The 4 methods with dispersion agree on the sign, and span 0.42 eV, or 14% of r²SCAN+rVV10's value. RPBE, without dispersion, has the same sign as r²SCAN+rVV10."}], "notes": ["With 1 HCOO, 1 of the surface's own O has changed site. That state's energy includes this, on which the methods can differ much.", "With 1 HCOO, the Zr atom has moved 6.7 Å from its place in the rebuilt surface.", "With 2 HCOO, 2 of the surface's own O have changed site. That state's energy includes this, on which the methods can differ much.", "With 2 HCOO, the Zr atom has sunk back towards the slab, which undoes part of the rebuilding."], "states": {"about": "All of these are r²SCAN+rVV10's, unless a key names another method. An atom's number is its place in the cell, and a bonded neighbour is any atom within about 1.3 times the sum of the covalent radii. A slab's gap and edges are those of the whole thin slab at its k-points, surface states and underside included, so they aren't the material's own. Where a molecule has no bound empty level, its LUMO is a state of its box. The dipole is the whole cell's, and is positive where its positive end is on top. Numbers differ from state to state. Positions are those of the reacting atom, its ligands and their bonded neighbours, or of the atoms around a vacancy, with the vacuum along +z.", "each": [{"state": "the starting surface", "formula": "Zr₃₆O₄₈F₄₈", "other_starts_relaxed_by_dft_lie_higher_by_eV": [0.19, 0.33, 0.33, 0.37, 0.37, 0.43, 0.43, 0.85], "bonded_neighbours_Å": {"Zr112": "F128 1.89, F131 1.89, F95 1.90, F124 2.22, F130 2.22, F127 2.24"}, "bonds_that_tie_it_to_the_surface_Å": {"Zr112": [2.22, 2.22, 2.24]}, "bader_charges_e": {"Zr112": 2.82}, "gap_eV": {"r²SCAN+rVV10": 4.6, "HSE06-D3(BJ)": 5.74}, "band_edges_from_the_vacuum_eV": {"r²SCAN+rVV10": {"highest_filled": -9.79, "lowest_empty": -5.18}, "HSE06-D3(BJ)": {"highest_filled": -10.65, "lowest_empty": -4.91}}, "dipole_e_Å": -0.2, "positions_Å": "F95 0.27 -3.77 18.82; Zr112 -0.48 -2.16 18.16; F124 -1.20 -0.70 16.65; F127 0.88 -2.41 16.40; F128 -1.99 -1.82 19.26; F130 -1.85 -3.40 16.92; F131 0.73 -0.84 18.77"}, {"state": "the surface with 1 HCOO on its Zr atom and 1 F fewer", "formula": "Zr₃₆CHO₅₀F₄₇", "other_starts_relaxed_by_dft_lie_higher_by_eV": [0.25, 0.3, 0.59, 0.68, 0.95, 0.96, 1.2, 1.2, 1.2], "bonded_neighbours_Å": {"Zr112": "F101 1.88, F129 1.88, F131 2.06, F125 2.19, F128 2.20, O134 2.13"}, "bonds_that_tie_it_to_the_surface_Å": {"Zr112": [2.06, 2.19, 2.2]}, "ligands'_bonds_to_metal_atoms_Å": ["HCOO: O132–Zr98 2.54, O132–Zr107 2.24, O134–Zr112 2.13"], "rise_from_its_starting_place_Å": -0.08, "bader_charges_e": {"Zr112": 2.83, "O132": -1.28, "O134": -1.25, "sum over the ligands": -0.66}, "gap_eV": {"r²SCAN+rVV10": 4.54, "HSE06-D3(BJ)": 5.68}, "dipole_e_Å": 0.09}, {"state": "the surface with 2 HCOO on its Zr atom and 2 F fewer", "formula": "Zr₃₆C₂H₂O₅₂F₄₆", "other_starts_relaxed_by_dft_lie_higher_by_eV": [0.16, 0.26, 0.27, 1.17, 1.19, 1.26, 1.52], "bonded_neighbours_Å": {"Zr112": "F124 1.89, F118 2.15, F94 2.20, F95 2.23, O131 2.08, O137 2.17, O109 2.19"}, "bonds_that_tie_it_to_the_surface_Å": {"Zr112": [2.15, 2.19, 2.2, 2.23]}, "ligands'_bonds_to_metal_atoms_Å": ["HCOO: O131–Zr112 2.08, O133–Zr105 2.18", "HCOO: O135–Zr107 2.11, O137–Zr112 2.17"], "rise_from_its_starting_place_Å": -1.29, "bader_charges_e": {"Zr112": 2.82, "O131": -1.27, "O133": -1.26, "O135": -1.27, "O137": -1.24, "sum over the ligands": -1.29}, "gap_eV": {"r²SCAN+rVV10": 4.61, "HSE06-D3(BJ)": 5.75}, "band_edges_from_the_vacuum_eV": {"r²SCAN+rVV10": {"highest_filled": -8.95, "lowest_empty": -4.34}, "HSE06-D3(BJ)": {"highest_filled": -9.81, "lowest_empty": -4.05}}, "dipole_e_Å": 0.4, "positions_Å": "F94 -1.27 0.17 16.63; F95 -3.45 3.29 16.21; Zr105 -1.29 6.94 14.71; Zr107 -4.21 2.08 14.64; O109 -2.19 1.68 14.89; Zr112 -1.54 2.34 16.87; F118 0.38 2.28 15.90; F124 -0.60 2.07 18.49; O131 -1.09 4.37 17.02; C132 -0.57 5.45 17.39; O133 -0.57 6.51 16.71; H134 -0.10 5.49 18.38; O135 -4.55 0.94 16.39; C136 -4.26 1.06 17.62; O137 -3.17 1.51 18.04; H138 -5.01 0.72 18.34"}, {"state": "HCOOH", "formula": "CH₂O₂", "bonded_neighbours_Å": {"H1": "O2 0.97"}, "bader_charges_e": {"H1": 0.59, "O4": -1.21}}, {"state": "HF", "formula": "HF", "bonded_neighbours_Å": {"H1": "F2 0.92"}, "bader_charges_e": {"H1": 0.72, "F2": -0.72}}, {"state": "the surface without its Zr atom and 4 F", "formula": "Zr₃₅O₄₈F₄₄", "other_starts_relaxed_by_dft_lie_higher_by_eV": [0.06, 0.09, 0.1, 0.12, 0.15, 1.17, 1.21, 1.3, 1.33, 1.37], "bonded_neighbours_Å": {"F123": "Zr105 1.89", "F126": "Zr111 1.89", "F121": "Zr102 1.89", "Zr105": "F123 1.89, F99 2.23, O92 2.12, O109 2.15, O89 2.19, O86 2.23, O79 2.25", "F124": "Zr106 1.90", "Zr112": "F127 1.88, F117 2.12, F100 2.24, F114 2.41, O85 2.06, O109 2.15, O89 2.16", "Zr106": "F124 1.90, F119 2.19, O88 2.11, O108 2.13, O85 2.16, O91 2.25, O80 2.30"}, "gap_eV": {"r²SCAN+rVV10": 4.55, "HSE06-D3(BJ)": 5.69}, "dipole_e_Å": 0.01, "positions_Å": "Zr105 8.45 9.46 14.56; Zr106 14.61 13.20 14.60; Zr112 11.37 10.92 15.24; F121 5.50 10.90 16.69; F123 8.24 9.57 16.44; F124 14.81 12.93 16.47; F126 4.81 7.33 17.01"}, {"state": "ZrF₂(HCOO)₂", "formula": "ZrC₂H₂O₄F₂", "other_starts_relaxed_by_dft_lie_higher_by_eV": [0.06], "bonded_neighbours_Å": {"Zr1": "F2 1.90, F3 1.90, O10 2.16, O4 2.16, O8 2.28, O6 2.28, C9 2.56, C5 2.56"}, "bader_charges_e": {"Zr1": 2.75, "F2": -0.68, "F3": -0.68, "O4": -1.23, "O6": -1.24, "O8": -1.24, "O10": -1.23}, "homo_lumo_gap_eV": {"r²SCAN+rVV10": 5.54, "HSE06-D3(BJ)": 6.92}, "positions_Å": "Zr1 8.15 7.58 9.73; F2 6.45 7.47 10.56; F3 9.05 6.02 10.32; O4 9.32 8.98 10.88; C5 8.82 9.99 10.28; O6 7.96 9.83 9.39; H7 9.16 11.00 10.57; O8 9.55 7.83 7.95; C9 8.60 7.49 7.21; O10 7.47 7.19 7.73; H11 8.72 7.43 6.12"}, {"state": "ZrF₄", "formula": "ZrF₄", "bonded_neighbours_Å": {"Zr1": "F5 1.90, F3 1.90, F2 1.90, F4 1.90"}, "bader_charges_e": {"Zr1": 2.75, "F5": -0.69}}]}, "notes_on_the_results": {"doubts": ["In the surface with 1 HCOO on its Zr atom and 1 F fewer, 5 atoms that lay over 6 Å from the site have moved by over 0.9 Å, so its energy includes a wider rearrangement, and may depend on the cell.", "In the surface with 2 HCOO on its Zr atom and 2 F fewer, 5 atoms that lay over 6 Å from the site have moved by over 0.9 Å, so its energy includes a wider rearrangement, and may depend on the cell."]}, "run_times": ["r²SCAN+rVV10 relaxation in our DFT code, with the learned potential PET-MAD choosing the steps, 49 runs (127 to 138 atoms): 41 to 286 s each on 16 vCPUs (AMD EPYC, AMD EPYC 9755, Intel Xeon).", "r²SCAN+rVV10 single point in our DFT code, with a search for lower electronic states, 49 runs (127 to 138 atoms): 79 to 383 s each on 16 vCPUs (AMD EPYC, AMD EPYC 9755, Intel Xeon).", "search for low forms with the learned potential PET-MAD and D3(BJ), 12 runs (127 to 138 atoms): 1,317 to 6,893 s each on 16 vCPUs (AMD EPYC, Intel Xeon).", "search for low forms with the learned potential PET-MAD and D3(BJ), 2 runs (132 atoms): 2,909 to 4,368 s each on 32 vCPUs (AMD EPYC, Intel Xeon).", "rev-vdW-DF2 single point in our DFT code, with a search for lower electronic states, 5 runs (127 to 138 atoms): 92 to 159 s each on 16 vCPUs (AMD EPYC 9755, Intel Xeon).", "RPBE single point in our DFT code, with a search for lower electronic states, 5 runs (127 to 138 atoms): 60 to 119 s each on 16 vCPUs (AMD EPYC, AMD EPYC 9755).", "HSE06-D3(BJ) single point in our DFT code, with a search for lower electronic states, 4 runs (127 to 135 atoms): 18 to 26 s each on one H100.", "ωB97M-V single point in our DFT code, with a search for lower electronic states, 4 runs (127 to 135 atoms): 46 to 68 s each on one H100.", "HSE06-D3(BJ) single point in our DFT code, with a search for lower electronic states (138 atoms): 508 s on 16 vCPUs (Intel Xeon).", "ωB97M-V single point in our DFT code, with a search for lower electronic states (138 atoms): 4,273 s on 16 vCPUs (Intel Xeon).", "search for a molecule's low forms with the learned potential OrbMol-v2, 4 runs (2 to 11 atoms): 11 to 34 s each on 8 vCPUs (AMD EPYC, Intel Xeon).", "r²SCAN+rVV10 relaxation of a molecule in our DFT code, with the learned potential OrbMol-v2 choosing the steps, 5 runs (2 to 11 atoms): 12 to 57 s each on 16 vCPUs (AMD EPYC, Intel Xeon).", "r²SCAN+rVV10 single point of a molecule in our DFT code, with a search for lower electronic states, 5 runs (2 to 11 atoms): 32 to 158 s each on 8 vCPUs (AMD EPYC, Intel Xeon).", "rev-vdW-DF2 single point of a molecule in our DFT code, with a search for lower electronic states, 4 runs (2 to 11 atoms): 18 to 64 s each on 8 vCPUs (AMD EPYC, Intel Xeon).", "RPBE single point of a molecule in our DFT code, with a search for lower electronic states, 4 runs (2 to 11 atoms): 9 to 33 s each on 8 vCPUs (AMD EPYC, Intel Xeon).", "HSE06-D3(BJ) single point of a molecule in our DFT code, with a search for lower electronic states, 2 runs (2 to 5 atoms): 19 to 28 s each on 8 vCPUs (AMD EPYC).", "ωB97M-V single point of a molecule in our DFT code, with a search for lower electronic states, 2 runs (2 to 5 atoms): 66 to 72 s each on 8 vCPUs (AMD EPYC).", "HSE06-D3(BJ) single point of a molecule in our DFT code, with a search for lower electronic states (11 atoms): 47 s on 16 vCPUs (Intel Xeon).", "ωB97M-V single point of a molecule in our DFT code, with a search for lower electronic states (11 atoms): 257 s on 16 vCPUs (Intel Xeon).", "HSE06-D3(BJ) single point of a molecule in our DFT code, with a search for lower electronic states (5 atoms): 12 s on one H200.", "ωB97M-V single point of a molecule in our DFT code, with a search for lower electronic states (5 atoms): 14 s on one H200."]}